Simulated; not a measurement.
{"formula": "BaPdInGa", "space_group": "R3m", "property": "plasma frequency and Fermi velocity", "method": {"name": "r²SCAN", "program": "The DFT code and BoltzTraP2 26.3.1", "known_error": "In our tests on 28 metals, its plasma frequencies missed the measured ones by 13% in the median and were mostly too high, most of all in the magnets Fe and FeSn, at 1.7 and 2.6 times the measured."}, "notes": ["BoltzTraP2 interpolated the bands from 213 irreducible k-points. The sums over the Fermi surface are at 300 K, without spin–orbit coupling. The plasma frequency is Drude's, unscreened. All electrons are taken to have one mean free path λ, which isn't calculated. Correlations that make electrons heavier are left out."], "values": {"plasma_frequency_eV": 4.36, "rms_fermi_velocity_1e5_m_per_s": 5.02, "resistivity_times_mean_free_path_1e-16_ohm_m2": 15.5, "lowest_plasma_frequency_eV": 3.1, "highest_plasma_frequency_eV": 4.87, "resistivity_times_mean_free_path_along_best_axis_1e-16_ohm_m2": 13.9, "resistivity_times_mean_free_path_along_worst_axis_1e-16_ohm_m2": 20.3}, "structure": {"cell": {"a": 4.511, "c": 18.39}, "sites": [["Ba", "3a", 0, 0, 0], ["Pd", "3a", 0, 0, 0.1944], ["In", "3a", 0, 0, 0.8018], ["Ga", "3a", 0, 0, 0.5388]], "relaxed_in": "r²SCAN", "starting_structure": "a calculated one from the Alexandria database"}, "ground_state": {"method": "r²SCAN", "program": "dft", "energy_above_hull_meV_per_atom": 100, "magnetic_order": "none"}, "notes_on_the_results": {"notes": ["The plasma frequency is 4.87 eV in the ab plane and 3.10 along c, with a root mean square of 4.36. On their own k-mesh, these sums have 0.78 states per eV and atom at the Fermi level.", "The resistivity times λ is 13.9 × 10⁻¹⁶ Ω m² in the ab plane and 20.3 along c, with a harmonic mean of 15.5."]}, "run_times": {"this_property": ["r²SCAN single point with band energies, 3 runs (4 atoms, 500 k-points): from 16 s (bands at 80 k-points) to 34 s (bands at 320 k-points) on 4 vCPUs (Intel Xeon), summing to 68 s.", "BoltzTraP2, band interpolation and Boltzmann transport, 2 runs (4 atoms, 3 bands): 10 s (80 irreducible k-points) and 10 s (213 irreducible k-points) on 4 vCPUs (AMD EPYC).", "Together these used 5.9 vCPU-minutes."]}}